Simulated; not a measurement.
{"title": "A matched pair for the selective deposition of SiO₂: SiH₂(NEt₂)₂, with no inhibitor, on W(110) and on SiO₂", "precursor": "SiH₂(NEt₂)₂ [bis(diethylamino)silane]", "series": ["Selective deposition: SiH₂(NEt₂)₂ [bis(diethylamino)silane], with no inhibitor, on two surfaces. The first is each member in turn, and the second is amorphous SiO₂ with 4.1 OH per nm²", "Selective deposition: each precursor, with no inhibitor, on two surfaces. The first is bare W(110), and the second is amorphous SiO₂ with 4.1 OH per nm²"], "method": "Plane-wave PAW DFT, on periodic slabs. Learned potentials quenched any glass and proposed the poses and paths, and r²SCAN+rVV10 refined the lowest, so it gives the structures, bond lengths and charges. The other functionals' energies are single points on those structures, with hybrids only where the slab has a gap. A lower pose or path may exist, and only a few sorts of first reaction were searched.", "known_errors": "Such calculations failed our test of whether they predict a measured selectivity. A kinetic rule, which we fixed beforehand, turned their energies into a call of growth on one surface, on the other, or with no selectivity. It was right for 22 of 50 published cases (44%), where always saying “no selectivity” is right for 25. Of the 25 selective cases it got 6 and had 3 backwards, and it called 9 of the other 25 selective. Where all the functionals agreed it was right for 19 of 38. On 24 further cases it got 11, as does that same guess. This tests the slabs, the energies and that rule together, and says nothing of any one energy's accuracy. The simpler comparisons of rates that are given here weren't tested themselves, and neither they nor the methods' agreement should be read as a forecast of whether or where a film grows. Each surface is one small, ideal patch, which is taken to stay as it is. A rate is that of the most reactive site that was found, however scarce, so a face with few such sites can seem as reactive as one with many. Steps, grain boundaries, dirt, later reactions, the precursor's decomposition in the gas and the growth of nuclei are left out, so a ratio of first steps' rates isn't a film's selectivity. This method's transition states missed our check against measurements: r²SCAN+rVV10 put 18 of 19, mostly of small molecules on silicon and metals, lower against the gas than experiments do, and was off by 0.38 eV on average (76% of their mean size, or 3.7 decades in a rate at 250 °C), and rev-vdW-DF2 by 0.30 eV (59%). A second check judged r²SCAN+rVV10's mean errors by pass marks that we fixed beforehand. Its measurements are mostly of small molecules, and its desorptions mostly of weakly bound ones, near 200 K. The 55 free-energy barriers to desorption from metals were 22% off, mostly too high, which passes, but is no better than guessing one value for all (rev-vdW-DF2 was 30% off, mostly too low, and misses). Without Au and Ag r²SCAN+rVV10's error is 32%, which would miss. The 31 on bare oxides and graphite were 18% off, which passes (rev-vdW-DF2 was 29% off, and misses). The 20 prefactors of desorption were 1.5 decades off, mostly too high, which only just passes, but is no better than guessing one value for all. The 16 free-energy barriers to a first reaction on metals were 26% off, mostly too low, which misses (rev-vdW-DF2 was 26% off, mostly too low, and misses). The 14 free-energy barriers to a layer's decomposition on metals were 51% off, mostly too high, which misses, and is no better than guessing one value for all (rev-vdW-DF2 was 50% off, and misses). The worst was four times too high, in a perfect layer that left its fragments no free site, and 3 more layers gave no value. The 10 chances that a precursor reacts at a collision were 4.2 decades off, too high in 8, which misses, and is no better than guessing one value for all (rev-vdW-DF2 was 4.0 decades off, too high in 8, and misses). About half of those references are our estimates from the dose that saturates a face, whereas the calculation is for its best site. The 12 chances that H₂ or CH₄ reacts at a collision with a metal were 1.6 decades off, too high in 12, which passes (rev-vdW-DF2 was 1.0 decades off, too high in 10, and passes). The 43 full layers' densities were 27% off, which misses. On metals the outcome was right for 42 of 43 molecules that react on heating, and 18 of 27 that leave whole, which misses. Another 5 of its slowest cases hadn't ended. No rate was checked for a precursor of Mo, Ru or Hf, on a native oxide, or for any precursor on a layer. The SiO₂ slab isn't in its lowest form. The values here count from the slab as it was prepared, unless they say otherwise.", "definitions": "Energies are electronic ones, in eV, with no zero-point term. A binding energy, a top and a reaction energy count from the surface and the molecule apart, and are negative where they lie lower. A reaction's top is its highest saddle, or what stands in for one, and its products may lie higher still. Its barrier is that top above the whole molecule's bound state, as it's given. No barrier was searched between that state and the gas or a path's start, so the desorption barrier is taken as the binding's size. A reaction's values are those of the site where its path was followed, and its product may lie lower at another. A table of the fastest reaction's rates takes each method's own fastest at each temperature. A star marks what is bound to the surface, and ·H a molecule or ligand that has taken up a hydrogen.", "rates": {"about": "Rates are by transition-state theory, from each named method's energies on r²SCAN+rVV10's structures, with a value for each temperature. The spread is the range of the methods' logarithms. rev-vdW-DF2 and optB88-vdW are close kin, so their agreement shows little. Gases are ideal, with their translation, rigid rotation, symmetry number and spin. Calculated vibrations are r²SCAN+rVV10's harmonic ones, of the whole molecule and of the surface's light atoms that it engages. A small imaginary one counts as real, and any under 50 cm⁻¹ is raised to that. Estimated vibrations come from a rule of ours, which turns a gas's rigid motions into soft vibrations and is fitted to calculated ones, so their prefactors are only typical ones. On 919 calculated states, most of them outside that fit, it misses the free energy's thermal part by 12% on average (about 13-fold in a rate at 280 °C), and by far more with bulky ligands, so it's shifted to match a like calculated state where there is one. Every site is taken to cover 0.2 nm², to match the calculated one, to ignore its neighbours and to trap each molecule that strikes it while it's empty. Desorption follows from that by detailed balance. “At once” marks a constant over kT/h, about 10¹³ s⁻¹, where this theory fails and no spread is given. A reaction's rate is how fast an unreacted site is converted for good, if that were its only reaction. A product can fall back until its by-product leaves, or until a further step uses it up, which is assumed to take a second. Only the time that a site spends unreacted is counted, so a rate can exceed that step's. An H atom that splits off an arriving molecule on a metal is assumed not to return. The rate includes the wait for a molecule, so it can't exceed the collisions, and methods that all reach that limit may still differ on the barrier. Tunnelling, other conformers and a weakly bound molecule's free gliding are left out, so the spread isn't the whole error. These are single steps on an ideal face, and not rates of growth.", "celsius": [150, 250, 350], "pressures_Pa": {"precursor": 10}}, "surfaces": {"W(110)": {"is": "bare W(110)", "work_function_eV": {"r²SCAN+rVV10": 4.99}}, "SiO₂": {"is": "amorphous SiO₂ with 4.1 OH per nm²", "note": "This is one patch of 1.5 nm² of one glass, whose sites differ from each other and from other patches'. It has strained small rings, and hollows about 5 Å deep.", "its_form_here": "These are the values of another form of the surface, 0.02 eV below the prepared one in r²SCAN+rVV10, to which it relaxed once a molecule was taken off.", "slab's_band_edges_from_the_vacuum_eV": {"r²SCAN+rVV10": {"highest_filled": -7.94, "lowest_empty": -1.73}, "HSE06-D3(BJ)": {"highest_filled": -8.88, "lowest_empty": -1.54}}}}, "precursor_on_the_clean_surfaces": {"W(110)": {"cell": "1.13 nm², 64 atoms before the gas, 3×3 k-points and 510 eV", "doubts": ["Some of these results are doubtful; see the notes after them."], "whole_molecule": {"held_by": "3 bonds between its Si and the face's W, 2 bonds between its H and the face's W and 1 bond between its N and the face's W", "shortest_distances_Å": {"its Si to the face's W": 2.54, "its H to the face's W": 1.81, "its N to the face's W": 2.34}, "its_most_stretched_bond": "Si–H, by 14%", "bader_charge_of_the_bound_molecule_e": -0.63, "binding_energy_eV": {"r²SCAN+rVV10": -4.07, "rev-vdW-DF2": -3.5, "optB88-vdW": -3.4, "spread": "0.67 eV (16%)"}, "vibrations": "calculated", "desorption": {"log10_prefactor_per_second_at_250_C": 20.8, "log10_rate_constant_per_second": {"r²SCAN+rVV10": [-27.4, -18.1, -11.9], "rev-vdW-DF2": [-20.7, -12.7, -7.4], "optB88-vdW": [-19.5, -11.8, -6.6], "spread": [7.9, 6.3, 5.3]}}}, "fastest_reaction_by_r²SCAN+rVV10_at_250_C": {"equation": "SiH₂(NEt₂)₂ → SiH(NEt₂)₂* + H*", "doubts": ["Some of these results are doubtful; see the notes after them."], "sort": "scission of its Si–H bond", "lengths_at_its_top_Å": {"Si–H, parting": 2.05}, "bader_charge_of_the_gas's_atoms_at_its_end_e": -0.93, "barrier_eV": {"r²SCAN+rVV10": 0.11, "rev-vdW-DF2": 0.1, "optB88-vdW": 0.11, "spread": "0.01 eV (9%)"}, "top_eV": {"r²SCAN+rVV10": -3.96, "rev-vdW-DF2": -3.4, "optB88-vdW": -3.29, "spread": "0.67 eV (17%)"}, "reaction_energy_eV": {"r²SCAN+rVV10": -4.32, "rev-vdW-DF2": -3.73, "optB88-vdW": -3.62, "spread": "0.70 eV (16%)"}, "vibrations": "calculated", "log10_prefactor_per_second_at_250_C": 13.4, "notes_on_the_results": {"doubts": ["By r²SCAN+rVV10 at 250 °C its H could return within a second, so its rate holds only if that H is carried off."]}}, "log10_rate_of_the_fastest_reaction_per_site_per_second": {"r²SCAN+rVV10": [4.3, 4.2, 4.2], "rev-vdW-DF2": [4.3, 4.2, 4.2], "optB88-vdW": [4.3, 4.2, 4.2], "spread": [0.0, 0.0, 0.0]}, "other_reactions": [{"equation": "SiH₂(NEt₂)₂ → SiH₂(NEt₂)* + NEt₂*", "doubts": ["Some of these results are doubtful; see the notes after them."], "r²SCAN+rVV10": {"top_eV": -3.66, "reaction_energy_eV": -3.79}, "notes_on_the_results": {"doubts": ["At 250 °C its product mostly falls back.", "On its path the molecule comes near its periodic image, so the values include that contact."]}}], "notes_on_the_results": {"doubts": ["The bound molecule comes within 2.5 Å of its periodic image, so its energy includes that contact."]}}, "SiO₂": {"cell": "1.45 nm², 101 atoms before the gas, 1×1 k-points and 540 eV", "whole_molecule": {"held_by": "1 hydrogen bond between its N and the face's H", "shortest_distances_Å": {"its N to the face's H": 1.64}, "its_most_stretched_bond": "Si–N, by 3%", "bader_charge_of_the_bound_molecule_e": 0.12, "binding_energy_eV": {"r²SCAN+rVV10": -1.17, "rev-vdW-DF2": -1.11, "optB88-vdW": -1.46, "HSE06-D3(BJ)": -1.25, "ωB97M-V": -1.16, "spread": "0.35 eV (30%)"}, "vibrations": "calculated", "desorption": {"log10_prefactor_per_second_at_250_C": 19.6, "log10_rate_constant_per_second": {"r²SCAN+rVV10": [6.8, 9.2, 10.9], "rev-vdW-DF2": [7.4, 9.7, 11.3], "optB88-vdW": [3.2, 6.4, 8.5], "HSE06-D3(BJ)": [5.7, 8.4, 10.2], "ωB97M-V": [6.8, 9.3, 10.9], "spread": [4.2, 3.3, 2.8]}}}, "fastest_reaction_by_r²SCAN+rVV10_at_250_C": {"equation": "O–H* + SiH₂(NEt₂)₂ → O–SiH₂(NEt₂)* + HNEt₂", "doubts": ["Some of these results are doubtful; see the notes after them."], "sort": "exchange of its NEt₂ with the face's O–H", "lengths_at_its_top_Å": {"O–H, parting": 1.36, "H–N, forming": 1.03, "Si–O, forming": 2.29}, "barrier_eV": {"r²SCAN+rVV10": 0.17, "rev-vdW-DF2": 0.18, "optB88-vdW": 0.25, "HSE06-D3(BJ)": 0.27, "ωB97M-V": 0.19, "spread": "0.10 eV (59%)"}, "top_eV": {"r²SCAN+rVV10": -1.0, "rev-vdW-DF2": -0.94, "optB88-vdW": -1.21, "HSE06-D3(BJ)": -0.98, "ωB97M-V": -0.97, "spread": "0.27 eV (27%)"}, "reaction_energy_with_the_by_product_in_the_gas_eV": {"r²SCAN+rVV10": -0.92, "rev-vdW-DF2": -0.85, "optB88-vdW": -0.97, "HSE06-D3(BJ)": -0.94, "ωB97M-V": -0.92, "spread": "0.12 eV (13%)"}, "the_same_with_the_product_settled_to_a_lower_form_which_the_rates_do_not_use_eV": {"r²SCAN+rVV10": -1.19, "rev-vdW-DF2": -1.11, "optB88-vdW": -1.37, "HSE06-D3(BJ)": -1.25, "ωB97M-V": -1.25, "spread": "0.26 eV (22%)"}, "desorption_barrier_of_the_by_product_eV": {"r²SCAN+rVV10": 0.46, "rev-vdW-DF2": 0.42, "optB88-vdW": 0.7, "HSE06-D3(BJ)": 0.55, "ωB97M-V": 0.56, "spread": "0.28 eV (61%)"}, "vibrations": "calculated", "log10_prefactor_per_second_at_250_C": 11.1, "notes_on_the_results": {"doubts": ["An approximate top stands in for its transition state, so its rate is rough.", "Its top is a saddle that a separate search of ours found, and wasn't converged again here."]}}, "log10_rate_of_the_fastest_reaction_per_site_per_second": {"r²SCAN+rVV10": [4.3, 3.9, 2.8], "rev-vdW-DF2": [4.3, 3.5, 2.3], "optB88-vdW": [4.3, 4.2, 4.0], "HSE06-D3(BJ)": [4.3, 3.8, 2.7], "ωB97M-V": [4.3, 3.7, 2.6], "spread": [0.0, 0.7, 1.7]}, "other_reactions": [{"equation": "O–H* + SiH₂(NEt₂)₂ → O–SiH(NEt₂)₂* + H₂", "r²SCAN+rVV10": {"top_eV": 0.21, "reaction_energy_with_the_by_product_in_the_gas_eV": -1.98}}]}}, "comparison": {"about": "These are calculated steps on ideal slabs, and no forecast of whether or where a film grows, even where the methods agree. A rule that we built on such steps called 22 of 50 published cases of selective deposition rightly (44%), where always saying “no selectivity” gets 25. What follows comes from the same states as the rates above. The precursor's uptake is how often an empty site gains it for at least a second. Where the bound molecule stays that long, every collision is assumed to count, less any that a calculated saddle before that state turns back. Otherwise it's the collisions times the chance of its likeliest reaction that leaves its central atom there. It has a range where a product can fall back or carry that atom off, or where the whole molecule, if it ignored its neighbours, would fill most sites but leaves within a second, as the further step that uses that state up takes a second or no time. Where r²SCAN+rVV10 has a by-product leave within that second, its calculated exit is the further step, and gives no range.", "log10_of_the_precursor's_uptake_on_W(110)_over_that_on_SiO₂": {"r²SCAN+rVV10": [0.0, 0.3, 1.4], "rev-vdW-DF2": [0.0, 0.7, 1.9], "optB88-vdW": [0.0, 0.0, 0.2], "spread": [0.0, 0.7, 1.7]}, "at_250_C": "By r²SCAN+rVV10, on W(110) the precursor binds by 4.1 eV and stays, and is assumed to be taken up at every collision, which is an upper limit, as any barrier on its way in is left out. On SiO₂ the precursor is taken up by reacting (O–H* + SiH₂(NEt₂)₂ → O–SiH₂(NEt₂)* + HNEt₂), at very roughly 10^4 s⁻¹. On SiO₂ the top is approximate, so the rate is rough. On SiO₂ part of that reaction's way has no calculated top, so the rate may be too high. Its calculated uptake is within tenfold on the two by all 3 methods. It's over 1 s⁻¹ on both by all 3 methods."}, "run_times": {"about": "Measured hours of all the calculations that this pair draws on, most of which other records share. A card is a GPU.", "programs": ["dft", "dft", "PET-MAD-S 1.6.0", "simple-dftd3 1.7"], "r²SCAN+rVV10": {"core_hours": 584.23}, "rev-vdW-DF2": {"core_hours": 26.78}, "optB88-vdW": {"core_hours": 27.4}, "HSE06-D3(BJ)": {"core_hours": 2.39, "card_hours": 0.06}, "ωB97M-V": {"core_hours": 5.04, "card_hours": 0.12}, "searches, and other runs": {"core_hours": 111.19, "card_hours": 0.07}}}